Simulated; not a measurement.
{"formula": "Cs2Ho2PuSe6", "space_group": "C2/m", "property": "Bader charges", "method": {"name": "r²SCAN+rVV10, with Bader's analysis of the density", "program": "Our DFT code (and our DFT code for the ground state's spin–orbit coupling)", "known_error": "In our tests on ten compounds of lanthanides with 4f in the core, our DFT code's charge on the lanthanide was 0.03 to 0.08 e higher than VASP's, and no other element's differed by more."}, "notes": ["A Bader charge is not an oxidation state: in a salt it's usually smaller, and in an alloy it also counts how the atoms share the space.", "Our own script averages the atoms' charges, and gives any maximum of the density on a bond between two like atoms of a non-metal or metalloid to those atoms.", "The values leave out spin–orbit coupling.", "The remaining notes are on the crystal's structure and ground state.", "Ho is calculated as trivalent, with its 4f electrons held in the core, so their moment and levels are left out. Its PAW file is pslibrary's, regenerated with an added f projector that was set by agreement with VASP.", "A partly filled 5f shell has several states in r²SCAN, and a calculation can end in one that is up to 0.1 eV per atom above the lowest, with another gap and another ranking of the magnetic orders.", "r²SCAN puts the filled 5f levels of plutonium too high and the empty ones too low, so the real gap may be much wider than r²SCAN's.", "r²SCAN+rVV10 can choose the wrong magnetic order, or give one to a crystal that really has none."], "caution": "The crystal's structure or ground state is in some doubt; see the notes after the results.", "values": {"mean_charges_e": {"Cs": 0.8, "Ho": 1.89, "Pu": 1.85, "Se": -1.21}, "mean_basin_volumes_Å3": {"Cs": 38.3, "Ho": 16.1, "Pu": 19.9, "Se": 37.8}}, "structure": {"cell": {"a": 7.128, "b": 12.419, "c": 8.815, "beta": 106.07}, "sites": [["Cs", "4g", 0, 0.1679, 0], ["Ho", "4h", 0, 0.3331, 0.5], ["Pu", "2c", 0, 0, 0.5], ["Se", "4i", 0.2693, 0, 0.317], ["Se", "8j", 0.2274, 0.1656, 0.683]], "relaxed_in": "r²SCAN+rVV10", "starting_structure": "a calculated one from the Alexandria database"}, "ground_state": {"method": "r²SCAN+rVV10", "program": "Our DFT code, and our DFT code for spin–orbit coupling", "energy_above_hull_meV_per_atom": 19, "magnetic_order_without_4f_moments": "antiferromagnetic"}, "notes_on_the_results": {"notes": ["The basins leave out 5% of the cell, where the density is under 0.001 electrons per bohr³.", "The remaining notes are on the crystal's structure and ground state.", "The ground state's moments on plutonium are the spins alone, without the orbital moments that spin–orbit coupling brings. The real moments on plutonium, and their order, may be quite different, or they may vanish.", "In its magnetic order, a distortion strains the crystal by up to 0.5% and shifts atoms by up to 0.01 Å, which is averaged out in the structure that is given.", "The earlier builds can't add it with PAW files that hold 4f electrons in the core. The runs started from the ground state's moments, but not from its filling of the f orbitals, and may have ended in another. The two runs' gaps are 0.66 eV with the coupling and 0.73 eV without it, and the gap that is given adds that change to the ground state's own. The run with the coupling was started afresh, and also from the state without it. The starts ended within 0.1 meV per atom of each other, and the first is given. The spins' common axis was held where it started, and another may be lower in energy."]}, "run_times": {"this_property": ["Our DFT code, r²SCAN+rVV10 single point with Bader charges (22 atoms, 72 k-points, spin-polarised): 19 min on 16 vCPUs (AMD EPYC)."]}}